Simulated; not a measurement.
{"material": "amorphous Si₆₀B₄₀ oxide", "nominal_atomic_percent": {"B": 14.29, "O": 64.29, "Si": 21.43}, "how_its_cells_were_made": "The learned potential PET-MAD-S 1.6 cooled 6 melts of about 98 atoms (starting temperature 4300 to 4500 K) at 120 K/ps, with its pressure corrected to DFT's, to 45% of their starting temperature, and then to 300 K in a few ps. VASP, in r²SCAN+rVV10 without spin, then relaxed each glass's atoms and volume at 0 K. Springs kept the hot anions from pairing. So fast a quench leaves more disorder than a real glass has, and the composition may really crystallise or unmix.", "cell": "Number 6 of 6. One cell's values scatter about the glass's.", "atoms_in_the_cell": {"B": 14, "O": 63, "Si": 21}, "structure": {"method": "A learned potential's quench, last relaxed in r²SCAN+rVV10 by our DFT code.", "cubic_cell_side_angstrom": 11.077, "positions_angstrom": {"B": [[8.02, 0.55, 4.1], [3.55, 1.6, 1.68], [7.03, 10.2, 7.78], [3.07, 6.02, 0.04], [11.07, 0.17, 2.94], [2.09, 10.57, 7.64], [9.02, 2.39, 8.99], [3.17, 8.25, 4.97], [7.76, 0.93, 10.64], [0.21, 2.51, 8.21], [2.44, 2.97, 5.32], [7.7, 7.19, 5.42], [1.07, 2.25, 2.11], [6.52, 9.89, 3.11]], "O": [[3.73, 7.42, 4.0], [6.87, 6.51, 6.29], [8.94, 10.98, 4.86], [2.53, 5.45, 1.16], [0.28, 0.57, 10.98], [3.99, 8.77, 5.94], [6.04, 3.67, 10.56], [9.03, 5.3, 10.81], [1.26, 3.56, 5.06], [1.13, 5.65, 3.52], [7.32, 9.37, 2.14], [1.52, 10.7, 6.41], [10.47, 9.23, 5.9], [11.04, 6.02, 1.22], [8.65, 0.08, 0.14], [6.59, 1.14, 0.22], [0.1, 1.51, 2.7], [3.03, 2.33, 4.29], [10.61, 5.73, 8.71], [10.69, 9.4, 10.69], [5.97, 7.14, 2.23], [11.03, 3.56, 7.38], [5.34, 9.33, 3.47], [2.21, 1.63, 1.69], [5.63, 2.29, 4.45], [6.79, 8.07, 10.94], [8.09, 6.25, 8.55], [0.84, 3.59, 1.92], [6.85, 11.02, 3.76], [3.98, 3.25, 8.97], [5.72, 5.1, 8.33], [0.62, 10.67, 3.99], [6.45, 3.05, 2.03], [8.8, 3.72, 8.8], [1.26, 10.37, 8.7], [2.03, 4.83, 8.21], [10.3, 10.48, 2.09], [8.01, 1.64, 9.5], [3.46, 10.6, 7.75], [3.04, 2.97, 6.55], [10.23, 1.8, 8.7], [8.91, 4.92, 2.34], [8.65, 7.28, 1.44], [8.33, 6.58, 4.38], [6.8, 10.02, 9.12], [4.22, 0.21, 5.28], [0.6, 5.83, 6.19], [4.26, 0.89, 2.64], [4.25, 2.25, 0.72], [5.9, 7.69, 8.47], [3.77, 8.43, 1.58], [9.99, 4.58, 4.66], [5.98, 10.31, 6.91], [4.53, 9.11, 10.21], [4.12, 5.43, 10.47], [1.83, 8.53, 4.93], [7.34, 4.2, 4.26], [8.33, 10.26, 7.34], [1.51, 2.25, 8.57], [8.17, 1.84, 3.74], [2.65, 7.25, 10.67], [7.9, 8.54, 5.52], [2.24, 9.84, 0.02]], "Si": [[5.85, 2.52, 0.62], [10.13, 10.69, 0.49], [4.33, 1.37, 4.19], [4.97, 4.38, 9.59], [4.69, 7.99, 2.82], [0.53, 5.07, 7.62], [0.94, 10.31, 10.27], [6.62, 6.37, 7.89], [0.82, 9.76, 5.3], [1.14, 5.17, 1.95], [9.14, 5.24, 9.22], [6.87, 2.83, 3.57], [9.43, 5.9, 1.17], [0.48, 4.94, 4.82], [7.18, 7.92, 1.42], [6.0, 8.73, 9.71], [8.92, 9.73, 5.9], [8.64, 5.06, 3.92], [2.66, 3.32, 8.08], [3.3, 8.65, 0.06], [4.43, 10.24, 6.47]]}}, "density": {"method": "The volume that VASP's r²SCAN+rVV10 gave after the learned potential's quench.", "known_error": "It was 4% from the measured density (root mean square) in 45 oxide glasses and dense films.", "g_per_cm3": 2.14}, "thermal_conductivity": {"method": "Calculated by the harmonic theory of Allen and Feldman, in r²SCAN+rVV10 without spin, by our plane-wave PAW DFT code. That relaxed the cell's atoms again at its volume, to 0.003 eV/Å, and found its force constants by perturbation theory, at 500 eV and Γ. They were interpolated to 4×4×4 wavevectors, with the long-ranged forces of the Born charges. A mode's diffusivity sums its couplings to the others by the heat flux, and we gave that sum's delta function a Gaussian's standard deviation of 1.7 meV, which is four spacings of the lower half of the modes. The modes have Bose–Einstein statistics, and the structure is frozen at every temperature. Anharmonicity, the long free paths of sound waves, any electrons' heat and a film's interfaces are left out.", "known_error": "It usually reads low, and it failed its check on films. For about 55 bulk oxide glasses at room temperature, it gave a median 0.8 of the measured value, and 0.65 to 1.1 for eight in ten. About a quarter of those were measured as diffusivities, which we multiplied by our own heat capacities. For 19 oxide and nitride films the median was 0.8 too, but that range was 0.5 to 1.6, and it predicted the changes between one laboratory's films no better than assuming none. In–Zn and In–Ga–Zn oxides read 0.45 to 0.75, and no oxide of Hf or Zr could be checked. Other temperatures are nearly unchecked, and the cold values can be much lower still, as Si₃N₄'s was at 100 K.", "at_300_k_w_per_m_k": 0.785, "along_x_y_and_z_at_300_k_w_per_m_k": [0.959, 0.541, 0.856], "by_temperature_w_per_m_k": {"100 K": 0.401, "150 K": 0.544, "200 K": 0.648, "250 K": 0.725, "300 K": 0.785, "400 K": 0.873, "500 K": 0.932, "600 K": 0.973}}, "dielectric_response": {"method": "Perturbation theory in r²SCAN+rVV10 by our DFT code, on a shifted 2×2×2 mesh, with the ions' part from the harmonic modes at Γ. One soft mode can dominate that part in a cell.", "known_error": "These weren't themselves checked against measurements. In 356 oxide cells both constants were a median 2% above those of a method in VASP, whose static constant erred by about 25% against measured oxides. That one was 1.6 to 1.8 times too high for five of nine films with much La or Zr, and only 0.4 to 0.6 of the four highest measured constants, those of Nb₂O₅, SrTa₂O₆, LaLuO₃ and a bismuth borate.", "electronic_dielectric_constant": 2.17, "static_dielectric_constant": 3.69, "mean_born_charges_e": {"B": 2.26, "O": -1.58, "Si": 3.22}}, "run_times": ["r²SCAN+rVV10 relaxation, perturbation theory with a field and Allen–Feldman sums in our DFT code (98 atoms): 401 s on 16 vCPUs (AMD EPYC)."]}